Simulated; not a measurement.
{"formula": "Ba2MgP2", "space_group": "Ibam", "property": "phonon spectrum", "method": {"name": "harmonic phonons by finite displacements in r²SCAN+rVV10", "program": "The DFT code for the forces and phonopy 4.13 for the interpolation, with our own scripts for the force constants and sums", "known_error": "In our tests of r²SCAN on insulators without moments, the highest optical frequency at Γ, without any longitudinal shift, was typically 1.3% from the measured one (91 crystals) and the entropy at 298 K 1.2% (62), with nine in ten within about 6 and 4%, but one soft polar mode was 30% too low."}, "notes": ["The force constants are from frozen waves at 5 distinct wavevectors, on a superlattice that is at least 12 Å across.", "The LO–TO splitting is from Born charges and ε∞ found by perturbation theory with r²SCAN.", "The optical frequencies at Γ are without the shift of the longitudinal modes.", "The sums over the modes are given whether or not the crystal survives to each temperature, and leave out anharmonicity and thermal expansion.", "An instability between the calculated wavevectors could be missed, as could a weak one to a uniform strain.", "The Debye temperature is that of a Debye spectrum with the same mean frequency, and can lie far from the usual one, which rests on the sound waves.", "The dispersion's lines are in the reciprocal axes of the conventional cell, and run from Γ up to the wave that doubles the primitive cell. A point with * is interpolated, which is least sure for the lowest branches, and can make a real mode imaginary. At ζ = 0 the longitudinal modes have their shift for that direction.", "Wavevectors q are in the reciprocal axes of the conventional cell. After ≡ comes the shortest equivalent one."], "caution": "The crystal's structure or ground state is in some doubt; see the notes after the results.", "structure": {"cell": {"a": 7.023, "b": 13.079, "c": 6.462}, "sites": [["Ba", "8j", 0.1725, 0.3564, 0], ["Mg", "4a", 0, 0, 0.25], ["P", "8j", 0.2095, 0.1078, 0]], "relaxed_in": "r²SCAN+rVV10", "starting_structure": "a calculated one from the Alexandria database"}, "values": {"has_imaginary_modes": false, "highest_frequency_cm-1": 343, "optical_frequencies_at_gamma_cm-1": [66, 67, 79, 79, 79, 83, 84, 92, 100, 108, 133, 140, 151, 172, 173, 177, 180, 215, 234, 237, 256, 273, 275, 279, 303, 309, 332], "highest_longitudinal_frequency_at_gamma_cm-1": 343, "frequencies_at_zone_boundary_cm-1": {"q = (0, 0, 1) ≡ (0, 1, 0)": [35, 39, 48, 50, 59, 68, 73, 74, 85, 93, 99, 103, 120, 131, 138, 164, 166, 170, 180, 195, 195, 223, 239, 254, 274, 275, 287, 318, 335, 336], "q = (1/2, 1/2, 0)": [37, 41, 52, 55, 57, 60, 68, 86, 88, 89, 89, 92, 120, 137, 153, 169, 169, 181, 184, 193, 208, 237, 240, 255, 274, 275, 289, 298, 336, 340], "q = (1/2, 0, 1/2)": [48, 48, 60, 60, 64, 64, 72, 72, 83, 83, 101, 101, 140, 140, 160, 160, 176, 176, 177, 177, 218, 218, 272, 272, 280, 280, 306, 306, 311, 311], "q = (0, 1/2, 1/2)": [53, 53, 58, 58, 66, 66, 79, 79, 92, 92, 94, 94, 136, 136, 164, 164, 166, 166, 178, 178, 214, 214, 268, 268, 272, 272, 303, 303, 324, 324]}, "dispersion_cm-1": {"(ζ, 0, 0)": {"ζ = 0": [0, 0, 0, 66, 67, 79, 79, 79, 83, 84, 92, 100, 108, 140, 151, 172, 173, 177, 180, 190, 217, 234, 237, 256, 273, 275, 279, 303, 332, 343], "ζ = 1/2*": [37, 47, 48, 48, 60, 62, 67, 79, 84, 90, 95, 97, 120, 136, 157, 161, 169, 184, 189, 194, 206, 236, 238, 255, 274, 275, 290, 301, 334, 340], "ζ = 1": [35, 39, 48, 50, 59, 68, 73, 74, 85, 93, 99, 103, 120, 131, 138, 164, 166, 170, 180, 195, 195, 223, 239, 254, 274, 275, 287, 318, 335, 336]}, "(0, ζ, 0)": {"ζ = 0": [0, 0, 0, 66, 67, 79, 79, 81, 83, 84, 92, 100, 108, 133, 140, 172, 173, 175, 180, 195, 215, 234, 237, 256, 273, 275, 279, 309, 332, 339], "ζ = 1/2*": [24, 26, 54, 58, 59, 68, 76, 78, 79, 90, 97, 102, 114, 131, 139, 168, 169, 176, 180, 193, 205, 228, 238, 255, 273, 275, 283, 314, 333, 338], "ζ = 1": [35, 39, 48, 50, 59, 68, 73, 74, 85, 93, 99, 103, 120, 131, 138, 164, 166, 170, 180, 195, 195, 223, 239, 254, 274, 275, 287, 318, 335, 336]}, "(0, 0, ζ)": {"ζ = 0": [0, 0, 0, 66, 67, 79, 79, 79, 83, 84, 92, 100, 133, 140, 151, 156, 172, 173, 177, 180, 215, 234, 237, 256, 275, 279, 303, 309, 331, 332], "ζ = 1/2*": [49, 50, 55, 60, 63, 70, 82, 85, 86, 91, 91, 99, 133, 142, 157, 162, 168, 171, 176, 184, 204, 221, 267, 267, 268, 277, 304, 311, 313, 327], "ζ = 1": [35, 39, 48, 50, 59, 68, 73, 74, 85, 93, 99, 103, 120, 131, 138, 164, 166, 170, 180, 195, 195, 223, 239, 254, 274, 275, 287, 318, 335, 336]}}, "density_of_states": {"bin_width_cm-1": 20, "percent_of_modes": [0, 2, 10, 14, 12, 2, 5, 7, 10, 5, 6, 1, 3, 9, 4, 5, 5, 0]}, "mean_frequency_cm-1": 163, "mean_frequency_by_element_cm-1": {"Ba": 79, "Mg": 254, "P": 202}, "debye_temperature_of_the_mean_frequency_K": 313, "widest_gap_cm-1": 0, "zero_point_energy_meV_per_atom": 30.3, "vibrational_free_energy_meV_per_atom": {"50 K": 29, "100 K": 24, "200 K": 2, "298 K": -30, "600 K": -174, "1000 K": -423}, "vibrational_entropy_J_per_K_mol_atoms": {"50 K": 5.5, "100 K": 14.1, "200 K": 27.4, "298 K": 36.4, "600 K": 53.3, "1000 K": 65.9}, "isochoric_heat_capacity_J_per_K_mol_atoms": {"50 K": 8.8, "100 K": 16.1, "200 K": 21.7, "298 K": 23.4, "600 K": 24.5, "1000 K": 24.8}, "isochoric_specific_heat_at_298_K_J_per_g_K": 0.324, "mean_on_site_force_constant_N_per_m": {"Ba": 60, "Mg": 100, "P": 83}, "rms_displacement_along_one_axis_at_298_K_Å": {"Ba": 0.118, "Mg": 0.108, "P": 0.111}, "rms_displacement_along_one_axis_at_0_K_Å": {"Ba": 0.043, "Mg": 0.057, "P": 0.057}, "rms_displacement_by_axis_at_298_K_Å": {"Ba": {"a": 0.127, "b": 0.111, "c": 0.116}, "Mg": {"a": 0.105, "b": 0.117, "c": 0.1}, "P": {"a": 0.122, "b": 0.107, "c": 0.103}}}, "ground_state": {"method": "r²SCAN+rVV10", "program": "dft", "energy_above_hull_meV_per_atom": 0, "magnetic_order": "none"}, "notes_on_the_results": {"notes": ["The zone's boundary is listed only where a wave doubles the cell. The softest mode there has 69% of its kinetic energy on Ba and 23% on P.", "The spectrum has no gap wider than 6 cm⁻¹.", "The remaining notes are on the crystal's structure and ground state.", "At its size, the gap in r²SCAN+rVV10 is typically 20 to 40% too narrow, by our tests, and can be under half the real one."]}, "run_times": {"this_property": ["r²SCAN+rVV10 single point, 42 runs: from 11 s (10 atoms, 256 k-points) to 40 s (20 atoms, 128 k-points) on 16 vCPUs (AMD EPYC), summing to 20 min.", "r²SCAN DFPT permittivity and Born charges with their ground state (10 atoms, 75 k-points, 7×7×7 k-mesh for the density and further k-points of its own for the field's response): 53 s on 16 vCPUs (AMD EPYC).", "phonopy, phonon spectrum and thermal properties from given force constants (10 atoms): 4 s on 4 vCPUs (AMD EPYC).", "phonopy, phonon density of states from given force constants (10 atoms): 3 s on 4 vCPUs (AMD EPYC).", "phonopy, phonon dispersion from given force constants (10 atoms): 1 s on 4 vCPUs (AMD EPYC).", "Together these used 5.6 vCPU-hours."]}}